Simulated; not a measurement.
{"material": "amorphous SiO₂/largely crystalline HfO₂ with an oxide layer of 75% Nb and 25% Sn", "family": "dipole layers between amorphous silica and largely crystalline hafnia", "design": {"dopant": "Nb", "codopant": "Sn", "share": 25}, "added_cations_1e14_per_cm2": {"Nb": 5.44, "Sn": 1.81}, "method": "Learned potentials made this structure. NEP89 quenched the two films, and PET-MAD relaxed them, and then, with every mass set to 25 u, melted the middle of the stack at 5000 K, held it at 3200 K for 4.5 ps, cooled it to 1400 K in 9 ps and then to 100 K, and relaxed it. r²SCAN at 500 eV (PAW, Γ point, dipole correction) then relaxed it for up to 12 steps, towards 0.12 eV/Å. Atoms tagged 0 stayed where the potentials put them, and those tagged 2 moved as one body. The undoped stacks' and crystalline oxides' values were calculated beforehand in the DFT code, with the same PAW files. A threshold shift is the vacuum step of a blank, which is the same stack with a layer of HfO₂, less this stack's.", "check_against_measurements": "This method missed its check: for six elements, differences between mean shifts were 0.32 V off, where 0.25 was allowed and predicting no change gives 0.44. That supports a large change's direction, and not its size. The other quantities are unchecked. No measured shift was compared for Nb. No measured shift was compared for Sn.", "limits": "There is no silicon channel, gate metal or fixed charge, and the layer was put at the interface by hand. The potentials have no explicit long-range electrostatics. PET-MAD's energies favour large dipoles more than r²SCAN's do, so it probably exaggerates differences between layers. The slab's free faces can set its gap. The melt's height is fixed by an assumed volume for each oxide, which the added thickness mostly repeats.", "note": "This is one small glass. Its step scatters from glass to glass by 0.6 to 1.2 V, depending on the layer, so only the mean of many is a prediction. A state's shares are as the DFT code divides it among the atoms, and another division would give other shares.", "zero_of_the_shifts": "The blank only adds HfO₂ to HfO₂, which should shift nothing, yet its vacuum step lies 0.26 ± 0.05 V from that of the stack with no layer, for an unknown cause. So the zero of these shifts is unsure by about that much, and those from the blank were mostly more negative than the measured ones. This layer's mean shift is negative from the blank and positive from the stack with no layer, so the calculation doesn't show which way it moves a threshold.", "threshold_shift_of_all_cells_V": {"mean": -0.261, "standard_error": 0.077, "cells": 123, "mean_from_the_stack_with_no_layer": 0.012}, "r2SCAN": {"vacuum_step_hafnia_less_silica_eV": -1.232, "slab_gap_eV": 3.126, "highest_filled_state_shares": {"O": 0.95, "Si": 0.01, "Hf": 0.04, "Sn": 0.0, "Nb": 0.01}, "lowest_empty_state_shares": {"O": 0.37, "Si": 0.01, "Hf": 0.04, "Sn": 0.11, "Nb": 0.48}, "threshold_shift_V": -0.59, "largest_force_left_eV_per_angstrom": 0.104, "dopants": {"Nb": {"effective_coordination_number": 4.7, "oxygen_bond_angstrom": 1.919, "share_of_its_oxygens_on_Si": 0.16, "share_of_its_oxygens_on_Hf": 0.6}, "Sn": {"effective_coordination_number": 4.62, "oxygen_bond_angstrom": 2.003, "share_of_its_oxygens_on_Si": 0.11, "share_of_its_oxygens_on_Hf": 0.67}}, "Si_O_Si_bridges": 45, "oxygens_on_one_Si": 6, "O_O_bonds": 0}, "structure_from_the_learned_potentials": {"cell_angstrom": [10.5, 10.5, 30.0], "elements": "O O Si O O O O O O Si Si Si Si O O Si O Si O O O Si Si O O Si O O Si O O O O Si O Si Si O O Si O O O O O O O O Si O O O Si O O O O Si Si Si Si O Si Si O O O O O Si O O Hf O O Hf O Hf Hf O O O Hf Hf O O Hf O Hf O Hf O O O Hf O Hf O O O O O Hf O O O O O O O O O O O O O O O O Hf O O Hf Hf O O O Hf O O Hf Hf O O O Hf O O Hf Hf O Hf Hf Hf O Sn O O Nb O Sn O Nb O O O Nb O O O O O O Nb O O Nb O O O Nb", "tags": "110010010100100011101110111010101001111001101001011001010110000100111010212121212121211122222212111112212222111211112111111211222211222212212122111111111111111111111111111", "positions_angstrom": [[9.253, 3.22, 13.582], [4.48, 8.665, 10.039], [0.344, 5.976, 6.356], [9.718, 9.804, 5.544], [2.901, 2.317, 9.236], [4.152, 6.838, 8.042], [7.251, 0.693, 5.428], [8.603, 4.554, 11.536], [0.529, 8.757, 7.663], [6.697, 9.527, 12.779], [0.458, 9.596, 9.035], [3.5, 6.407, 6.616], [4.859, 5.312, 11.623], [6.832, 5.11, 6.906], [0.654, 3.058, 8.087], [5.507, 4.121, 6.774], [7.003, 10.467, 9.873], [9.354, 8.582, 11.368], [7.889, 5.669, 9.234], [6.113, 8.684, 8.048], [0.651, 2.306, 10.68], [4.382, 2.99, 9.567], [7.906, 5.809, 10.822], [4.323, 5.068, 6.159], [0.893, 5.534, 14.551], [1.676, 9.387, 11.66], [4.853, 5.006, 13.212], [5.189, 3.599, 8.282], [1.264, 2.058, 9.189], [5.562, 2.706, 5.902], [6.351, 5.826, 11.233], [8.28, 10.356, 7.632], [6.15, 0.449, 12.263], [6.818, 10.139, 8.315], [4.544, 0.043, 5.512], [0.826, 1.682, 12.175], [5.794, 4.006, 14.07], [5.628, 8.375, 12.405], [9.617, 9.225, 9.895], [5.759, 1.071, 6.065], [3.595, 9.379, 7.663], [3.889, 6.565, 11.42], [5.365, 1.923, 10.268], [9.48, 6.137, 7.285], [1.367, 2.882, 13.134], [8.721, 3.647, 7.636], [3.735, 7.748, 5.654], [1.686, 9.22, 10.037], [0.486, 8.895, 6.029], [6.62, 7.672, 16.808], [8.81, 7.074, 11.224], [1.92, 6.02, 6.833], [4.563, 8.34, 8.467], [7.974, 2.054, 11.219], [1.916, 9.595, 5.584], [4.242, 4.159, 10.682], [0.292, 7.362, 5.459], [4.275, 8.112, 11.544], [6.632, 1.17, 10.897], [8.717, 0.44, 6.16], [3.476, 9.358, 6.034], [0.119, 4.393, 5.877], [10.071, 3.192, 6.871], [8.157, 3.241, 12.342], [9.642, 1.796, 6.159], [0.574, 0.648, 8.659], [3.007, 8.759, 12.287], [1.852, 0.45, 12.042], [6.65, 3.22, 12.933], [8.234, 5.179, 7.773], [8.192, 9.313, 12.211], [5.866, 0.78, 7.662], [6.602, 5.903, 23.045], [3.991, 3.548, 18.531], [4.853, 7.017, 22.754], [6.66, 6.728, 18.567], [6.6, 4.53, 24.517], [4.767, 4.46, 20.375], [1.354, 3.24, 24.145], [6.599, 8.364, 20.032], [3.104, 4.53, 24.516], [6.556, 0.234, 20.979], [8.353, 8.49, 24.141], [3.052, 1.766, 19.333], [1.355, 9.745, 22.558], [0.315, 1.788, 15.377], [8.236, 4.343, 20.379], [9.948, 3.165, 20.7], [3.101, 5.903, 23.042], [3.102, 9.78, 24.517], [10.103, 0.657, 23.041], [10.102, 4.533, 24.518], [3.103, 2.09, 24.572], [6.603, 7.339, 24.57], [1.458, 9.498, 20.508], [1.354, 4.494, 22.561], [10.167, 7.023, 19.364], [10.218, 5.65, 20.939], [3.096, 3.16, 20.81], [6.839, 4.981, 17.734], [2.082, 3.909, 16.088], [8.351, 4.495, 22.562], [8.353, 3.239, 24.144], [10.311, 0.505, 20.722], [10.103, 2.091, 24.569], [3.102, 7.339, 24.567], [4.853, 1.768, 22.754], [10.103, 7.342, 24.569], [4.203, 8.74, 18.489], [0.28, 8.702, 12.167], [8.456, 6.008, 19.225], [8.351, 9.744, 22.557], [8.238, 0.72, 19.32], [3.271, 1.373, 17.159], [9.27, 9.712, 15.511], [3.173, 8.348, 20.744], [8.352, 7.019, 22.753], [2.978, 5.657, 20.789], [6.565, 5.496, 20.919], [7.846, 3.779, 16.554], [10.068, 8.419, 20.84], [4.836, 6.093, 19.104], [1.216, 5.756, 16.643], [6.602, 0.654, 23.044], [3.126, 0.422, 20.978], [6.448, 3.076, 20.143], [10.102, 9.783, 24.51], [1.354, 8.49, 24.141], [4.852, 9.741, 22.56], [1.354, 1.771, 22.754], [8.266, 9.506, 20.424], [1.29, 4.235, 20.478], [4.854, 4.492, 22.559], [6.603, 2.089, 24.57], [6.603, 9.78, 24.516], [4.853, 8.487, 24.143], [1.212, 2.674, 19.003], [8.352, 1.77, 22.753], [3.102, 0.654, 23.045], [3.033, 7.007, 19.092], [1.352, 7.019, 22.752], [4.865, 9.571, 20.419], [10.102, 5.905, 23.045], [4.854, 3.238, 24.143], [4.775, 3.021, 14.867], [3.068, 9.861, 17.22], [6.871, 4.649, 15.062], [2.81, 6.719, 17.074], [6.587, 1.598, 18.843], [2.041, 0.051, 18.859], [3.894, 3.138, 16.576], [9.823, 4.252, 16.182], [10.2, 9.156, 17.025], [6.205, 2.534, 17.322], [8.98, 8.68, 18.587], [8.608, 3.03, 18.574], [9.994, 1.748, 19.201], [10.249, 0.462, 17.819], [6.699, 10.468, 17.414], [10.002, 0.947, 12.84], [4.4, 9.518, 15.787], [8.035, 1.904, 15.518], [1.415, 9.306, 16.317], [9.377, 0.998, 14.686], [4.896, 0.786, 19.167], [10.283, 7.17, 17.062], [0.458, 3.772, 14.596], [1.305, 8.192, 18.931], [1.189, 5.53, 18.801], [6.894, 9.651, 14.379], [6.2, 9.335, 16.119]]}, "structure_after_r2SCAN": {"cell_angstrom": [10.5, 10.5, 30.0], "elements": "O O Si O O O O O O Si Si Si Si O O Si O Si O O O Si Si O O Si O O Si O O O O Si O Si Si O O Si O O O O O O O O Si O O O Si O O O O Si Si Si Si O Si Si O O O O O Si O O Hf O O Hf O Hf Hf O O O Hf Hf O O Hf O Hf O Hf O O O Hf O Hf O O O O O Hf O O O O O O O O O O O O O O O O Hf O O Hf Hf O O O Hf O O Hf Hf O O O Hf O O Hf Hf O Hf Hf Hf O Sn O O Nb O Sn O Nb O O O Nb O O O O O O Nb O O Nb O O O Nb", "tags": "110010010100100011101110111010101001111001101001011001010110000100111010212121212121211122222212111112212222111211112111111211222211222212212122111111111111111111111111111", "positions_angstrom": [[9.063, 3.062, 13.62], [4.451, 8.669, 10.033], [0.344, 5.976, 6.356], [9.718, 9.804, 5.544], [2.887, 2.276, 9.194], [4.152, 6.838, 8.042], [7.251, 0.693, 5.428], [8.511, 4.536, 11.632], [0.529, 8.757, 7.663], [6.617, 9.451, 12.763], [0.458, 9.596, 9.035], [3.5, 6.407, 6.616], [4.774, 5.27, 11.582], [6.832, 5.11, 6.906], [0.654, 3.058, 8.087], [5.507, 4.121, 6.774], [6.99, 10.432, 9.877], [9.305, 8.557, 11.366], [7.893, 5.596, 9.257], [6.113, 8.684, 8.048], [0.637, 2.277, 10.682], [4.355, 2.954, 9.534], [7.843, 5.768, 10.842], [4.323, 5.068, 6.159], [0.619, 5.396, 14.579], [1.631, 9.335, 11.667], [4.708, 4.96, 13.169], [5.189, 3.599, 8.282], [1.251, 2.053, 9.189], [5.562, 2.706, 5.902], [6.276, 5.761, 11.209], [8.28, 10.356, 7.632], [6.071, 0.374, 12.239], [6.818, 10.139, 8.315], [4.544, 0.043, 5.512], [0.725, 1.608, 12.167], [5.594, 3.919, 14.035], [5.58, 8.281, 12.368], [9.607, 9.226, 9.906], [5.759, 1.071, 6.065], [3.595, 9.379, 7.663], [3.823, 6.531, 11.337], [5.315, 1.873, 10.236], [9.48, 6.137, 7.285], [1.208, 2.796, 13.172], [8.721, 3.647, 7.636], [3.735, 7.748, 5.654], [1.668, 9.189, 10.042], [0.486, 8.895, 6.029], [6.318, 7.52, 16.757], [8.724, 7.061, 11.206], [1.92, 6.02, 6.833], [4.563, 8.34, 8.467], [7.881, 2.029, 11.22], [1.916, 9.595, 5.584], [4.17, 4.108, 10.65], [0.292, 7.362, 5.459], [4.218, 8.069, 11.512], [6.564, 1.121, 10.888], [8.717, 0.44, 6.16], [3.476, 9.358, 6.034], [0.119, 4.393, 5.877], [10.071, 3.192, 6.871], [8.011, 3.193, 12.363], [9.642, 1.796, 6.159], [0.574, 0.648, 8.659], [2.966, 8.707, 12.291], [1.779, 0.394, 12.064], [6.482, 3.157, 12.902], [8.234, 5.179, 7.773], [8.139, 9.272, 12.243], [5.866, 0.78, 7.662], [6.249, 5.712, 23.021], [3.69, 3.365, 18.509], [4.5, 6.825, 22.73], [6.296, 6.558, 18.514], [6.248, 4.339, 24.494], [4.428, 4.273, 20.356], [1.002, 3.048, 24.122], [6.26, 8.189, 19.997], [2.751, 4.339, 24.492], [6.218, 0.056, 20.947], [8.001, 8.298, 24.117], [2.72, 1.6, 19.286], [1.003, 9.554, 22.535], [0.091, 1.601, 15.362], [7.899, 4.196, 20.361], [9.599, 2.977, 20.685], [2.749, 5.712, 23.019], [2.75, 9.589, 24.493], [9.75, 0.465, 23.017], [9.75, 4.342, 24.494], [2.751, 1.898, 24.548], [6.251, 7.148, 24.546], [1.121, 9.337, 20.48], [1.002, 4.303, 22.538], [9.821, 6.855, 19.337], [9.86, 5.456, 20.905], [2.76, 2.98, 20.781], [6.54, 4.817, 17.698], [1.87, 3.761, 16.095], [7.999, 4.303, 22.539], [8.001, 3.048, 24.121], [9.978, 0.33, 20.695], [9.75, 1.9, 24.546], [2.75, 7.148, 24.544], [4.5, 1.577, 22.731], [9.75, 7.151, 24.545], [3.907, 8.563, 18.468], [0.237, 8.634, 12.16], [8.086, 5.886, 19.236], [7.999, 9.553, 22.533], [7.897, 0.564, 19.305], [2.992, 1.205, 17.102], [9.069, 9.585, 15.474], [2.84, 8.184, 20.726], [8.0, 6.828, 22.73], [2.63, 5.476, 20.777], [6.219, 5.303, 20.908], [7.604, 3.613, 16.536], [9.716, 8.238, 20.822], [4.499, 5.906, 19.097], [0.936, 5.61, 16.663], [6.25, 0.462, 23.021], [2.77, 0.259, 20.949], [6.114, 2.9, 20.105], [9.75, 9.591, 24.487], [1.002, 8.298, 24.118], [4.5, 9.55, 22.536], [1.002, 1.58, 22.73], [7.926, 9.316, 20.386], [0.954, 4.053, 20.46], [4.501, 4.301, 22.536], [6.251, 1.898, 24.547], [6.251, 9.589, 24.492], [4.501, 8.296, 24.12], [0.875, 2.492, 18.994], [8.0, 1.579, 22.73], [2.75, 0.463, 23.022], [2.71, 6.841, 19.103], [1.0, 6.828, 22.729], [4.534, 9.396, 20.396], [9.749, 5.714, 23.022], [4.501, 3.047, 24.119], [4.536, 2.947, 14.802], [2.811, 9.69, 17.178], [6.662, 4.528, 15.055], [2.519, 6.577, 17.084], [6.252, 1.431, 18.81], [1.763, -0.143, 18.807], [3.706, 2.953, 16.549], [9.591, 4.062, 16.218], [9.93, 9.0, 17.008], [5.887, 2.376, 17.263], [8.662, 8.533, 18.552], [8.275, 2.873, 18.549], [9.65, 1.588, 19.19], [9.952, 0.288, 17.827], [6.374, 10.31, 17.392], [9.898, 0.864, 12.786], [4.137, 9.363, 15.737], [7.836, 1.758, 15.519], [1.154, 9.115, 16.314], [9.16, 0.873, 14.617], [4.57, 0.62, 19.153], [9.984, 7.003, 17.062], [0.282, 3.618, 14.641], [0.974, 8.014, 18.94], [0.865, 5.351, 18.79], [6.72, 9.565, 14.371], [5.938, 9.185, 16.068]]}, "run_times": ["melt and quench of 2 cells with the learned potential PET-MAD, 64 runs (171 atoms): 3,361 to 6,929 s each on 4 vCPUs (AMD EPYC, Intel Xeon).", "r²SCAN relaxation, 128 runs (171 atoms): 155 to 892 s each on 16 vCPUs (AMD EPYC, Intel Xeon).", "HSE06 single point, 4 runs (171 atoms): 633 to 824 s each on 16 vCPUs (AMD EPYC, Intel Xeon)."]}